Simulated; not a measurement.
{"formula": "Ba4Mn3PuO12", "space_group": "C2/m", "property": "electric field gradients and quadrupole couplings", "method": {"name": "r²SCAN+U (U = 1.7 eV on Mn and 1 eV on Pu)", "program": "dft", "known_error": "In our tests on 74 crystals, none a known magnet or with a U, 83 quadrupole couplings lay typically 10% from the measured ones, but small ones can be far off, and in four salts with nearly degenerate d orbitals Fe's Mössbauer splittings were mostly 1.6 to 3 times too large."}, "notes": ["The gradients are for atoms at rest. Vzz is the tensor's principal value of largest size. A coupling is the size of eQVzz/h, for the isotope's tabulated quadrupole moment Q (Stone, IAEA, INDC(NDS)-0833, 2021). A site's number counts its element's sites in the structure's order.", "Spin–orbit coupling is left out, which can move the gradients at and beside Pu. In our tests it moved some heavy elements' by next to nothing, and Bi's in Bi₂Se₃ by over half.", "The gradients are those of the magnetic state, whose order, uneven filling of the orbitals or slight distortion can give a site a gradient or an asymmetry that the structure's symmetry forbids. Where it makes a site's atoms differ, the largest is given. An NQR line leaves out the hyperfine field of that order, which would split it.", "The remaining notes are on the crystal's structure and ground state.", "In our tests on oxides, the gap in r²SCAN with a U missed measured ones by 0.5 eV on average, and was about as often too wide as too narrow.", "With spin–orbit coupling a gap in r²SCAN+U is usually too narrow, so it needn't be nearer the real one than the gap without.", "r²SCAN+U can choose the wrong magnetic order, or give one to a crystal that really has none."], "caution": "Some of these results are doubtful; see the notes after them.", "values": {"sites": {"Ba1": {"Vzz_1e21_V_per_m2": 4.23, "asymmetry": 0.05, "isotope": "137Ba", "quadrupole_coupling_size_MHz": 24.2, "highest_NQR_line_MHz": 12.1}, "Ba2": {"Vzz_1e21_V_per_m2": 6.14, "asymmetry": 0.16, "isotope": "137Ba", "quadrupole_coupling_size_MHz": 35.0, "highest_NQR_line_MHz": 17.6}, "Mn1": {"Vzz_1e21_V_per_m2": -1.6, "asymmetry": 0.15, "Vzz_axis": "at 50° to its shortest bond (to O)", "isotope": "55Mn", "quadrupole_coupling_size_MHz": 12.8, "highest_NQR_line_MHz": 3.82}, "Mn2": {"Vzz_1e21_V_per_m2": -0.63, "asymmetry": 0.09, "Vzz_axis": "along c", "isotope": "55Mn", "quadrupole_coupling_size_MHz": 5.02, "highest_NQR_line_MHz": 1.5}, "Pu": {"Vzz_1e21_V_per_m2": null}, "O1": {"Vzz_1e21_V_per_m2": -7.04, "asymmetry": 0.03, "isotope": "17O", "quadrupole_coupling_size_MHz": 4.36, "highest_NQR_line_MHz": 1.31}, "O2": {"Vzz_1e21_V_per_m2": 5.72, "asymmetry": 0.22, "isotope": "17O", "quadrupole_coupling_size_MHz": 3.54, "highest_NQR_line_MHz": 1.05}, "O3": {"Vzz_1e21_V_per_m2": 5.97, "asymmetry": 0.06, "isotope": "17O", "quadrupole_coupling_size_MHz": 3.7, "highest_NQR_line_MHz": 1.11}, "O4": {"Vzz_1e21_V_per_m2": -7.05, "asymmetry": 0.04, "isotope": "17O", "quadrupole_coupling_size_MHz": 4.36, "highest_NQR_line_MHz": 1.31}}}, "structure": {"cell": {"a": 10.055, "b": 5.821, "c": 10.101, "beta": 108.96}, "sites": [["Ba", "4i", 0.2152, 0, 0.6542], ["Ba", "4i", 0.3693, 0, 0.1058], ["Mn", "2a", 0, 0, 0], ["Mn", "4i", 0.0899, 0, 0.2617], ["Pu", "2d", 0, 0.5, 0.5], ["O", "4i", 0.1025, 0, 0.8712], ["O", "4i", 0.2838, 0, 0.359], ["O", "8j", 0.0512, 0.2331, 0.3705], ["O", "8j", 0.1154, 0.2194, 0.125]], "relaxed_in": "r²SCAN+U (U = 1.7 eV on Mn and 1 eV on Pu)", "starting_structure": "a guess, made by putting other elements into another crystal's structure, and relaxing or resizing it with learned potentials"}, "ground_state": {"method": "r²SCAN+U", "program": "dft", "energy_above_hull_meV_per_atom": 0, "magnetic_order": "antiferromagnetic"}, "notes_on_the_results": {"notes": ["In 10²¹ V/m², Vzz comes out as −11.8 (asymmetry 0.93) at Pu. That isn't given as a value, since the f shell may be partly filled, and this calculation can't be relied on for which of its orbitals are filled.", "By Löwdin's projections, Mn1's d orbitals hold 5.05 electrons, and dxy + dx²−y² − (dxz + dyz)/2 − dz² is 0.00, with z along the axis of Vzz; Mn2's d orbitals hold 5.01 electrons, and dxy + dx²−y² − (dxz + dyz)/2 − dz² is −0.01, with z along the axis of Vzz. These counts move charge from anions to cations, so they compare only between sites with like neighbours, and to about 0.03 electron. A positive imbalance makes Vzz more positive, but uneven p orbitals, which aren't counted, often outweigh it.", "Where the asymmetry is near 1, Vzz's sign and axis say little.", "The remaining notes are on the crystal's structure and ground state.", "The crystal's relaxation began in space group R-3m with 20 atoms in the primitive cell, and didn't keep that symmetry.", "The ground state's moments on plutonium are the spins alone, without the orbital moments that spin–orbit coupling brings. The real moments on plutonium, and their order, may be quite different, or they may vanish.", "The electrons with a U may settle in several states, and this is the lowest that a search found in this cell. An order of f orbitals can distort a crystal far more here than it really does.", "The ground state's band edges weren't searched for again with spin–orbit coupling, so its gap with that may be too wide."]}, "run_times": {"this_property": ["r²SCAN+U single point with electric field gradients (40 atoms, 80 k-points, spin-polarised): 2.4 min on 16 vCPUs (Intel Xeon).", "r²SCAN+U single point (40 atoms, 80 k-points, spin-polarised): 3.5 min on 16 vCPUs (Intel Xeon).", "Together these used 95 vCPU-minutes."]}}